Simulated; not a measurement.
{"formula": "LaEuPd2As2", "space_group": "P-3m1", "property": "Mössbauer parameters", "of": {"nucleus": "151Eu"}, "method": {"name": "r²SCAN", "program": "dft", "known_error": "In our tests its isomer shifts missed 26 measured ones by 1.3 mm/s on average, of a range of 14."}, "notes": ["The parameters are for atoms at rest. Velocities are for the γ ray of 21.54 keV. The coupling is eQVzz, for the ground level's tabulated quadrupole moment Q of +903 mb (Stone, IAEA, INDC(NDS)-0833, 2021).", "The isomer shift is against EuF₃, from the density at the nucleus by a straight line that is fitted to the measured shifts of 26 sites. It spreads the shifts of Eu(II) about half as widely again as they are measured. For Eu(III) it has held only in oxides and a fluoride. Beside Cl and Br, r²SCAN left that ion partly divalent, and its shift 4 mm/s too low. We haven't compared this nucleus's calculated couplings with measured ones.", "Spin–orbit coupling is left out, which can move the gradients at and beside Eu. In our tests it moved some heavy elements' by next to nothing, and Bi's in Bi₂Se₃ by over half.", "The gradients are those of the magnetic state, whose order, uneven filling of the orbitals or slight distortion can give a site a gradient or an asymmetry that the structure's symmetry forbids.", "In a metal, Eu that is really trivalent or of intermediate valence can come out too nearly divalent, with a shift that is several mm/s too low.", "The remaining notes are on the crystal's structure and ground state.", "r²SCAN puts Eu's filled 4f levels too high, which narrows the gap of a compound of divalent Eu or closes it, and its volume can be 5% too small. It also binds trivalent Eu too weakly, by about 0.6 eV for each Eu atom beyond its usual error, in our test against measurement.", "r²SCAN can choose the wrong magnetic order in a metal."], "caution": "The crystal's structure or ground state is in some doubt; see the notes after the results.", "structure": {"cell": {"a": 4.348, "c": 8.182}, "sites": [["La", "1a", 0, 0, 0], ["Eu", "1b", 0, 0, 0.5], ["Pd", "2d", "1/3", "2/3", 0.2533], ["As", "2d", "1/3", "2/3", 0.7533]], "relaxed_in": "r²SCAN", "starting_structure": "a calculated one from the Open Quantum Materials Database"}, "values": {"sites": {"Eu": {"isomer_shift_mm_per_s": -8.6, "quadrupole_coupling_mm_per_s": -2.97, "Vzz_1e21_V_per_m2": -2.36, "asymmetry": 0.12, "Vzz_axis": "at 26° to its shortest bond (to Pd)"}}}, "ground_state": {"method": "r²SCAN", "program": "dft", "energy_above_hull_meV_per_atom": 0, "magnetic_order": "antiferromagnetic", "kind_of_order_is_decided_in_this_method": false}, "notes_on_the_results": {"notes": ["No hyperfine field is given, since in our tests at Eu and Gd its contact part was 3 to 8 times the whole measured field.", "The remaining notes are on the crystal's structure and ground state.", "The magnetic order is undecided, since the lowest states are too close to rank with confidence."]}, "run_times": {"this_property": ["r²SCAN single point with electric field gradients, 2 runs (12 atoms, spin-polarised): 2.0 min (336 k-points) and 2.3 min (720 k-points) on 16 vCPUs (Intel Xeon)."]}}